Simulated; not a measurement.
{"series": "A molecule parts over two of the surface's atoms (the etchant: HCl; the proton's relay: none; the surface: bare GaP(110); the atoms to which its halves are drawn: Ga and P; the earlier steps' gas: HCl)", "what_changes": "the number of earlier steps on that atom", "about": "These values are gathered from the members' own records, and the series may have further members that aren't given here. A pair of members is compared in the methods that have both. The methods disagree on it if two put it in opposite orders, each by more than any stated margin, and it's otherwise too close to tell if one is within that margin. Signs are counted likewise. A percentage is null where the mean size is within the margin. Agreement between methods doesn't show that they're right.", "quantities": [{"quantity": "the adsorption energy, in eV", "methods_and_checks": ["Plane-wave PAW DFT on slabs in the DFT code, with no zero-point terms. A learned potential proposed the structures, r²SCAN+rVV10 converged them, and any other method is a single point on those. This sort of step hasn't been checked against measurements. Where 17 saddles from the same search were set against experiments, mostly for small molecules on silicon and metals, r²SCAN+rVV10's energy from the gas was off by 0.38 eV on average (70% of their mean size), and too low in 16. RPBE has no dispersion term, so can put a state that dispersion binds, as it does a large adsorbed molecule, far too high. The methods' agreement is therefore also counted without it."], "members": [{"member": "0", "r²SCAN+rVV10": -0.36, "HSE06-D3(BJ)": -0.39, "rev-vdW-DF2": -0.29, "RPBE": 0.07, "ωB97M-V": -0.37}, {"member": "1", "note": "Its own record lists a doubt. Its path starts with one bond already parted, for which no saddle was located. On its path the gas has already split at other atoms by the path's start, at -1.63 eV in r²SCAN+rVV10, and the way on to the named cation is uphill. In its path's product the new halogen also bridges to a second cation, Ga50.", "r²SCAN+rVV10": -0.85, "HSE06-D3(BJ)": -0.84, "rev-vdW-DF2": -0.75, "RPBE": -0.25, "ωB97M-V": -0.69}, {"member": "2", "note": "On its path the gas has already split at other atoms by intermediate 1, at -1.93 eV in r²SCAN+rVV10, and the way on to the named cation is uphill. In its path's product the new halogen also bridges to a second cation, Ga52.", "HSE06-D3(BJ)": -0.69, "rev-vdW-DF2": -0.58, "RPBE": -0.1, "ωB97M-V": -0.62}]}, {"quantity": "the reaction energy, in eV", "methods_and_checks": ["Plane-wave PAW DFT on slabs in the DFT code, with no zero-point terms. A learned potential proposed the structures, r²SCAN+rVV10 converged them, and any other method is a single point on those. This sort of step hasn't been checked against measurements. Where 17 saddles from the same search were set against experiments, mostly for small molecules on silicon and metals, r²SCAN+rVV10's energy from the gas was off by 0.38 eV on average (70% of their mean size), and too low in 16. RPBE has no dispersion term, so can put a state that dispersion binds, as it does a large adsorbed molecule, far too high. The methods' agreement is therefore also counted without it."], "members": [{"member": "0", "note": "Its path ends as Cl (on 1 Ga) + H (on 1 P). It's to the lowest product found, which is at another bond or site than the path. The path's own is -1.40 eV in r²SCAN+rVV10.", "r²SCAN+rVV10": -1.6, "HSE06-D3(BJ)": -1.63, "rev-vdW-DF2": -1.42, "RPBE": -1.0, "ωB97M-V": -1.59}, {"member": "1", "note": "Its own record lists a doubt. On its path the gas has already split at other atoms by the path's start, at -1.63 eV in r²SCAN+rVV10, and the way on to the named cation is uphill. In its path's product the new halogen also bridges to a second cation, Ga50. Its path ends as *GaCl–Cl + H (on 1 P), where Cl63 is shared with Ga50.", "r²SCAN+rVV10": -0.59, "HSE06-D3(BJ)": -0.48, "rev-vdW-DF2": -0.53, "RPBE": -0.2, "ωB97M-V": -0.55}, {"member": "2", "note": "On its path the gas has already split at other atoms by intermediate 1, at -1.93 eV in r²SCAN+rVV10, and the way on to the named cation is uphill. In its path's product the new halogen also bridges to a second cation, Ga52. Its path ends as *GaCl₂–Cl + H (on 1 P), where Cl65 is shared with Ga52.", "r²SCAN+rVV10": -0.94, "HSE06-D3(BJ)": -0.92, "rev-vdW-DF2": -0.81, "RPBE": -0.37, "ωB97M-V": -0.99}], "agreement": {"margin": 0.03, "all methods but RPBE": {"on_each_member's_sign": {"agree": 3, "disagree": 0}, "on_each_pair's_order": {"agree": 3, "disagree": 0}}, "all methods": {"on_each_member's_sign": {"agree": 3, "disagree": 0}, "on_each_pair's_order": {"agree": 3, "disagree": 0}}, "HSE06-D3(BJ) against r²SCAN+rVV10": {"on_each_member's_sign": {"agree": 3, "disagree": 0}, "on_each_pair's_order": {"agree": 3, "disagree": 0}, "mean_difference": 0.0333, "mean_absolute_difference_as_percent_of_the_mean_size": 5.1, "mean_absolute_difference_in_changes_between_members_as_percent_of_their_mean_size": 13.9}, "rev-vdW-DF2 against r²SCAN+rVV10": {"on_each_member's_sign": {"agree": 3, "disagree": 0}, "on_each_pair's_order": {"agree": 3, "disagree": 0}, "mean_difference": 0.123, "mean_absolute_difference_as_percent_of_the_mean_size": 11.8, "mean_absolute_difference_in_changes_between_members_as_percent_of_their_mean_size": 11.9}, "ωB97M-V against r²SCAN+rVV10": {"on_each_member's_sign": {"agree": 3, "disagree": 0}, "on_each_pair's_order": {"agree": 3, "disagree": 0}, "mean_difference": 0.0, "mean_absolute_difference_as_percent_of_the_mean_size": 3.2, "mean_absolute_difference_in_changes_between_members_as_percent_of_their_mean_size": 8.9}, "RPBE against r²SCAN+rVV10": {"on_each_member's_sign": {"agree": 3, "disagree": 0}, "on_each_pair's_order": {"agree": 3, "disagree": 0}, "mean_difference": 0.52, "mean_absolute_difference_as_percent_of_the_mean_size": 49.8, "mean_absolute_difference_in_changes_between_members_as_percent_of_their_mean_size": 20.8}}}]}